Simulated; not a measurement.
{"formula": "AgInSe2", "space_group": "P3m1", "property": "surface energy and work function", "of": {"face": "(1 0 -1 0)", "terminations": ["half a plane of InSe, with AgSe at 2.48 Å beneath it as cut", "half a plane of InSe, with AgSe at 1.24 Å beneath it as cut"]}, "method": {"name": "r²SCAN+rVV10 on a slab", "program": "dft", "known_error": "In our r²SCAN tests, work functions were 0.2 eV too low on average and up to 0.7 (37 faces of 16 crystals), and five elements' mean surface energies within 21% of measurement; compounds' are untested."}, "notes": ["The surface stress is rough: in our test on one face of a metal, it went from 0.8 to 1.9 N/m with the mesh and the thickness.", "The cut leaves half of one plane on each side, and a face that ends in a whole plane can have very different values.", "The cut breaks 5.0 Ag–Se (2.56 Å) and 5.0 In–Se (2.71 Å) bonds per nm², for the two new faces together.", "The slab's two sides differ, so its energy and stress are their means, and any pair of numbers is in the order of the terminations.", "The slab is bare and stoichiometric. A learned potential (PET-OMat) chose its cut and starting positions, from which r²SCAN+rVV10 relaxed it, with its middle held. A reconstruction may have been missed, and no other thickness was tried.", "The remaining notes are on the crystal's structure and ground state.", "r²SCAN+rVV10 puts Cu's and Ag's filled d levels too high, so such a compound's gap is typically 0.6 to 1.1 eV too narrow, and can close."], "caution": "Some of these results are doubtful; see the notes after them.", "values": {"mean_surface_energy_J_per_m2": 0.33, "work_function_eV": [5.33, 5.29], "mean_tensile_surface_stress_averaged_over_directions_N_per_m": 0.3, "outer_atoms_move_out_from_slab_middle_A": [{"In": -1.87, "Se": 0.52}, {"In": -0.66, "Se": 0.58}]}, "structure": {"cell": {"a": 4.288, "c": 7.001}, "sites": [["Ag", "1a", 0, 0, 0], ["In", "1b", "1/3", "2/3", 0.4533], ["Se", "1a", 0, 0, 0.6114], ["Se", "1b", "1/3", "2/3", 0.0952]], "relaxed_in": "r²SCAN+rVV10", "starting_structure": "a calculated one from the Alexandria database", "slab": {"atoms": 32, "thickness_A": 14.9, "surface_cell": {"a": 7.0, "b": 8.58, "gamma": 90.0}}}, "ground_state": {"method": "r²SCAN+rVV10", "program": "dft", "energy_above_hull_meV_per_atom": 94, "magnetic_order": "none"}, "notes_on_the_results": {"notes": ["Relaxing forms new In–Se bonds of 2.69 Å in place of severed ones.", "It moves In atoms by up to 2.8 Å, so the values are of a face that has rearranged, and may no longer end as it was cut.", "The atoms of so soft a crystal can stay where the learned potential left them, with forces under the limit, so the outer atoms' moves are unsure.", "The remaining notes are on the crystal's structure and ground state.", "The crystal lies 94 meV per atom above another structure of this formula, a measured one (COD 1509409) in space group I-42d."]}, "run_times": {"this_property": ["The learned potential PET-OMat, first guess at the structure, which DFT may not use (4 atoms): 12 s on 4 vCPUs (Intel Xeon).", "The learned potential PET-OMat, screening and relaxations of candidate slabs, 3 runs (at most 112 atoms): from 23 s (1 face) to 2.3 min (12 faces) on 16 vCPUs (AMD EPYC), summing to 3.8 min.", "r²SCAN+rVV10 relaxation in a fixed cell, 3 runs (cell with vacuum): from 16 s (8 atoms, 81 k-points, 4 steps) to 2.4 min (32 atoms, 30 k-points, 7 steps) on 16 vCPUs (Intel Xeon), summing to 4.5 min.", "r²SCAN+rVV10 single point, 3 runs: from 25 s (8 atoms, 169 k-points, cell with vacuum) to 3.5 min (4 atoms, 1,984 k-points) on 4 vCPUs (Intel Xeon), summing to 4.7 min.", "r²SCAN+rVV10 single point, 3 runs: from 65 s (8 atoms, 1,008 k-points) to 2.0 min (28 atoms, 64 k-points, cell with vacuum) on 16 vCPUs (Intel Xeon), summing to 4.9 min.", "Together these used 3.8 vCPU-hours.", "These runs were for 3 cuts of its faces together."]}}